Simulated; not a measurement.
{"material": "amorphous SiO₂/largely crystalline HfO₂ with an oxide layer of 75% V and 25% Ta", "family": "dipole layers between amorphous silica and largely crystalline hafnia", "design": {"dopant": "Ta", "codopant": "V", "share": 75}, "added_cations_1e14_per_cm2": {"Ta": 1.81, "V": 5.44}, "method": "Learned potentials made this structure. NEP89 quenched the two films, and PET-MAD relaxed them, and then, with every mass set to 25 u, melted the middle of the stack at 5000 K, held it at 3200 K for 4.5 ps, cooled it to 1400 K in 9 ps and then to 100 K, and relaxed it. r²SCAN at 500 eV (PAW, Γ point, dipole correction) then relaxed it for up to 12 steps, towards 0.12 eV/Å. Atoms tagged 0 stayed where the potentials put them, and those tagged 2 moved as one body. The undoped stacks' and crystalline oxides' values were calculated beforehand in the DFT code, with the same PAW files. A threshold shift is the vacuum step of a blank, which is the same stack with a layer of HfO₂, less this stack's.", "check_against_measurements": "This method missed its check: for six elements, differences between mean shifts were 0.32 V off, where 0.25 was allowed and predicting no change gives 0.44. That supports a large change's direction, and not its size. The other quantities are unchecked. No measured shift was compared for V.", "limits": "There is no silicon channel, gate metal or fixed charge, and the layer was put at the interface by hand. The potentials have no explicit long-range electrostatics. PET-MAD's energies favour large dipoles more than r²SCAN's do, so it probably exaggerates differences between layers. The slab's free faces can set its gap. The melt's height is fixed by an assumed volume for each oxide, which the added thickness mostly repeats.", "note": "This is one small glass. Its step scatters from glass to glass by 0.6 to 1.2 V, depending on the layer, so only the mean of many is a prediction. A state's shares are as the DFT code divides it among the atoms, and another division would give other shares.", "zero_of_the_shifts": "The blank only adds HfO₂ to HfO₂, which should shift nothing, yet its vacuum step lies 0.26 ± 0.05 V from that of the stack with no layer, for an unknown cause. So the zero of these shifts is unsure by about that much, and those from the blank were mostly more negative than the measured ones.", "threshold_shift_of_all_cells_V": {"mean": -0.383, "standard_error": 0.068, "cells": 124, "mean_from_the_stack_with_no_layer": -0.123}, "r2SCAN": {"vacuum_step_hafnia_less_silica_eV": -0.705, "slab_gap_eV": 1.616, "highest_filled_state_shares": {"O": 0.96, "Si": 0.0, "Hf": 0.04, "V": 0.0, "Ta": 0.0}, "lowest_empty_state_shares": {"O": 0.27, "Si": 0.01, "Hf": 0.01, "V": 0.71, "Ta": 0.0}, "threshold_shift_V": -0.591, "largest_force_left_eV_per_angstrom": 0.103, "dopants": {"Ta": {"effective_coordination_number": 4.84, "oxygen_bond_angstrom": 1.916, "share_of_its_oxygens_on_Si": 0.22, "share_of_its_oxygens_on_Hf": 0.67}, "V": {"effective_coordination_number": 3.85, "oxygen_bond_angstrom": 1.722, "share_of_its_oxygens_on_Si": 0.13, "share_of_its_oxygens_on_Hf": 0.74}}, "Si_O_Si_bridges": 44, "oxygens_on_one_Si": 8, "O_O_bonds": 0}, "structure_from_the_learned_potentials": {"cell_angstrom": [10.5, 10.5, 30.0], "elements": "O O Si O O O O Si O O O Si O O O Si O Si Si O O O O O O O Si O Si Si O O O Si O O Si O Si O Si O O O O Si O O Si O Si O O O O Si O O Si O O Si Si O O Si Si O Si Si O O O O Hf O O O O O O O O O Hf Hf O Hf Hf O O Hf O Hf O O O Hf O Hf Hf O O O O O O Hf Hf O O O Hf Hf O O Hf O Hf O O Hf O O O Hf O O O O Hf Hf O Hf O O O Hf O O O O Hf Hf O O O O O O V Ta Ta O V O V V O O O O O O O V O O O O O V", "tags": "1000100110000110010010110010011010101111100110011111001110000100111100112212111222122212111221121121212122212211121212112222122111122211211121211111111111111111111111111111", "positions_angstrom": [[6.278, 9.089, 10.034], [10.329, 9.98, 5.602], [3.38, 1.358, 6.305], [6.757, 5.049, 8.499], [0.864, 9.353, 9.99], [6.169, 8.656, 5.802], [4.841, 9.188, 7.984], [2.154, 8.737, 10.738], [5.183, 6.993, 14.651], [3.032, 5.545, 5.377], [8.821, 7.913, 5.678], [7.364, 7.682, 6.345], [7.902, 3.769, 6.53], [8.253, 7.697, 10.654], [3.188, 2.207, 10.588], [0.332, 0.782, 6.42], [10.494, 8.426, 7.71], [4.171, 2.094, 9.312], [10.331, 9.633, 8.799], [9.469, 2.91, 8.526], [8.957, 4.508, 10.712], [4.723, 3.605, 9.126], [4.497, 6.072, 9.843], [5.214, 0.878, 9.626], [10.488, 4.592, 6.822], [1.016, 7.548, 5.411], [10.052, 3.648, 9.878], [3.54, 8.05, 6.039], [9.413, 3.357, 6.965], [3.404, 6.168, 11.056], [7.505, 3.673, 12.927], [0.295, 0.471, 8.024], [0.07, 2.568, 10.984], [10.304, 8.426, 6.08], [2.209, 7.13, 10.519], [1.853, 0.997, 5.985], [0.482, 9.499, 13.042], [6.187, 9.589, 15.77], [3.222, 3.14, 11.936], [6.389, 4.88, 11.014], [0.461, 2.093, 12.483], [9.912, 2.078, 6.098], [6.963, 6.157, 6.042], [3.981, 6.973, 12.352], [0.772, 4.593, 9.296], [3.625, 4.202, 6.143], [1.872, 6.428, 7.542], [1.838, 9.059, 12.302], [7.67, 8.561, 9.406], [3.566, 9.402, 10.286], [5.598, 4.888, 9.62], [0.134, 0.507, 12.582], [3.558, 1.579, 7.912], [3.666, 2.724, 5.453], [8.479, 0.418, 19.44], [4.929, 9.781, 9.484], [6.364, 0.867, 13.726], [4.324, 0.111, 5.838], [2.386, 6.914, 6.059], [5.187, 4.408, 6.51], [7.48, 7.823, 7.945], [8.365, 7.752, 12.283], [4.714, 9.126, 6.383], [2.556, 3.998, 7.366], [9.799, 8.427, 12.73], [7.793, 4.795, 11.823], [3.72, 7.156, 13.935], [4.58, 3.072, 12.788], [6.7, 4.818, 6.888], [1.29, 4.928, 7.778], [8.195, 6.175, 12.64], [8.776, 9.748, 9.229], [6.454, 5.635, 24.559], [1.204, 8.389, 22.798], [10.094, 1.65, 18.714], [1.196, 5.661, 22.607], [4.669, 2.047, 15.557], [4.898, 8.507, 19.335], [1.262, 7.309, 16.248], [4.708, 8.391, 22.786], [4.707, 0.416, 22.602], [6.455, 0.385, 24.554], [7.255, 8.88, 18.175], [2.952, 5.636, 24.553], [9.957, 9.509, 23.096], [8.202, 1.672, 24.191], [4.232, 2.854, 18.119], [8.203, 6.921, 24.188], [1.6, 1.84, 20.893], [5.533, 4.458, 15.354], [9.918, 1.801, 21.038], [4.704, 1.674, 24.185], [4.703, 3.14, 22.796], [4.795, 10.466, 20.457], [6.367, 4.284, 20.838], [9.954, 8.074, 24.623], [10.012, 7.96, 18.955], [8.211, 8.75, 20.068], [6.452, 8.076, 24.61], [4.607, 3.542, 20.066], [4.704, 6.926, 24.18], [8.811, 5.367, 18.322], [6.452, 2.826, 24.62], [6.561, 9.562, 21.0], [1.2, 3.137, 22.795], [9.951, 5.632, 24.559], [8.21, 8.386, 22.798], [6.06, 2.938, 14.128], [9.949, 4.256, 23.088], [9.951, 2.824, 24.616], [10.015, 4.776, 20.912], [6.345, 1.657, 20.692], [1.176, 8.899, 20.04], [2.951, 4.257, 23.088], [7.614, 6.951, 20.251], [2.957, 8.076, 24.61], [2.442, 9.14, 16.284], [9.957, 0.384, 24.568], [9.967, 6.663, 17.492], [2.946, 9.62, 20.96], [2.952, 2.825, 24.616], [2.957, 9.508, 23.085], [8.21, 0.41, 22.61], [4.705, 5.661, 22.603], [1.187, 5.548, 18.091], [1.202, 1.672, 24.188], [2.958, 0.384, 24.552], [4.065, 5.339, 19.436], [10.195, 10.316, 17.212], [4.242, 8.41, 16.964], [8.131, 5.098, 20.192], [6.454, 4.257, 23.09], [8.2, 3.133, 22.796], [1.201, 6.923, 24.187], [9.938, 9.266, 21.044], [3.606, 5.936, 16.947], [8.201, 5.66, 22.607], [1.312, 5.078, 20.115], [2.052, 6.997, 20.199], [2.367, 3.556, 16.158], [1.2, 0.414, 22.607], [6.353, 6.383, 17.116], [6.461, 9.509, 23.085], [3.558, 7.134, 18.744], [3.599, 1.664, 20.422], [2.72, 5.909, 14.428], [7.288, 8.68, 13.132], [1.035, 0.445, 19.501], [8.388, 2.911, 19.482], [2.692, 0.658, 16.683], [9.708, 9.588, 15.824], [9.54, 3.362, 15.411], [1.896, 5.443, 16.083], [0.665, 9.577, 14.716], [6.964, 9.954, 14.364], [2.138, 8.675, 18.271], [8.096, 1.622, 20.638], [3.492, 2.234, 16.692], [2.921, 4.687, 11.489], [10.373, 5.081, 15.745], [1.983, 2.529, 12.799], [10.152, 2.401, 16.83], [10.141, 2.764, 13.736], [0.968, 3.041, 19.355], [2.718, 3.889, 21.012], [5.659, 9.248, 17.786], [8.555, 0.041, 14.953], [9.122, 8.05, 16.12], [7.769, 3.067, 15.482], [3.153, 8.535, 14.515], [5.325, 0.268, 18.387], [5.23, 5.952, 16.064]]}, "structure_after_r2SCAN": {"cell_angstrom": [10.5, 10.5, 30.0], "elements": "O O Si O O O O Si O O O Si O O O Si O Si Si O O O O O O O Si O Si Si O O O Si O O Si O Si O Si O O O O Si O O Si O Si O O O O Si O O Si O O Si Si O O Si Si O Si Si O O O O Hf O O O O O O O O O Hf Hf O Hf Hf O O Hf O Hf O O O Hf O Hf Hf O O O O O O Hf Hf O O O Hf Hf O O Hf O Hf O O Hf O O O Hf O O O O Hf Hf O Hf O O O Hf O O O O Hf Hf O O O O O O V Ta Ta O V O V V O O O O O O O V O O O O O V", "tags": "1000100110000110010010110010011010101111100110011111001110000100111100112212111222122212111221121121212122212211121212112222122111122211211121211111111111111111111111111111", "positions_angstrom": [[6.304, 9.07, 10.038], [10.329, 9.98, 5.602], [3.38, 1.358, 6.305], [6.757, 5.049, 8.499], [0.9, 9.334, 9.956], [6.169, 8.656, 5.802], [4.841, 9.188, 7.984], [2.194, 8.664, 10.649], [5.348, 6.696, 14.408], [3.032, 5.545, 5.377], [8.821, 7.913, 5.678], [7.364, 7.682, 6.345], [7.902, 3.769, 6.53], [8.269, 7.568, 10.57], [3.157, 2.139, 10.523], [0.332, 0.782, 6.42], [10.494, 8.426, 7.71], [4.194, 2.079, 9.294], [10.331, 9.633, 8.799], [9.469, 2.91, 8.526], [8.974, 4.446, 10.67], [4.723, 3.605, 9.126], [4.499, 6.05, 9.712], [5.245, 0.87, 9.611], [10.488, 4.592, 6.822], [1.016, 7.548, 5.411], [10.086, 3.603, 9.865], [3.54, 8.05, 6.039], [9.413, 3.357, 6.965], [3.398, 6.095, 10.908], [7.536, 3.526, 12.81], [0.295, 0.471, 8.024], [0.089, 2.471, 10.917], [10.304, 8.426, 6.08], [2.211, 7.065, 10.378], [1.853, 0.997, 5.985], [0.564, 9.331, 12.932], [6.244, 9.358, 15.594], [3.22, 3.078, 11.86], [6.388, 4.884, 11.005], [0.5, 1.945, 12.392], [9.912, 2.078, 6.098], [6.963, 6.157, 6.042], [4.051, 6.871, 12.168], [0.792, 4.568, 9.295], [3.625, 4.202, 6.143], [1.872, 6.428, 7.542], [1.924, 8.879, 12.23], [7.684, 8.529, 9.402], [3.596, 9.368, 10.253], [5.61, 4.876, 9.606], [0.266, 0.345, 12.466], [3.558, 1.579, 7.912], [3.666, 2.724, 5.453], [8.667, -0.115, 19.24], [4.963, 9.77, 9.48], [6.498, 0.663, 13.51], [4.324, 0.111, 5.838], [2.386, 6.914, 6.059], [5.187, 4.408, 6.51], [7.48, 7.823, 7.945], [8.437, 7.6, 12.186], [4.714, 9.126, 6.383], [2.556, 3.998, 7.366], [9.86, 8.29, 12.602], [7.81, 4.705, 11.773], [3.86, 6.894, 13.759], [4.604, 2.952, 12.655], [6.7, 4.818, 6.888], [1.29, 4.928, 7.778], [8.272, 6.049, 12.604], [8.79, 9.725, 9.268], [6.65, 5.067, 24.286], [1.399, 7.821, 22.525], [10.254, 1.135, 18.493], [1.391, 5.093, 22.334], [4.772, 1.675, 15.305], [5.103, 8.035, 19.088], [1.398, 6.921, 16.02], [4.903, 7.823, 22.514], [4.902, -0.152, 22.329], [6.65, -0.183, 24.281], [7.44, 8.417, 17.898], [3.147, 5.068, 24.28], [10.152, 8.941, 22.823], [8.398, 1.104, 23.918], [4.374, 2.396, 17.877], [8.398, 6.353, 23.916], [1.8, 1.311, 20.63], [5.552, 4.162, 15.204], [10.125, 1.287, 20.82], [4.899, 1.106, 23.912], [4.898, 2.572, 22.523], [4.979, 9.942, 20.217], [6.561, 3.74, 20.548], [10.149, 7.506, 24.35], [10.192, 7.456, 18.695], [8.378, 8.209, 19.804], [6.647, 7.508, 24.338], [4.776, 3.051, 19.82], [4.899, 6.358, 23.907], [8.958, 4.825, 17.975], [6.647, 2.258, 24.347], [6.746, 9.013, 20.735], [1.395, 2.569, 22.523], [10.146, 5.064, 24.286], [8.405, 7.818, 22.525], [6.112, 2.692, 13.956], [10.144, 3.688, 22.816], [10.146, 2.256, 24.343], [10.194, 4.273, 20.614], [6.575, 1.11, 20.547], [1.347, 8.369, 19.833], [3.146, 3.689, 22.816], [7.784, 6.4, 19.93], [3.153, 7.507, 24.337], [2.571, 8.754, 16.141], [10.153, -0.185, 24.295], [10.088, 6.204, 17.219], [3.146, 9.071, 20.694], [3.147, 2.257, 24.343], [3.152, 8.94, 22.812], [8.405, -0.158, 22.338], [4.9, 5.093, 22.33], [1.325, 5.094, 17.815], [1.398, 1.104, 23.915], [3.154, -0.184, 24.28], [4.265, 4.841, 19.186], [10.317, 9.844, 17.086], [4.418, 7.966, 16.724], [8.314, 4.548, 19.885], [6.649, 3.689, 22.817], [8.396, 2.564, 22.523], [1.396, 6.355, 23.914], [10.101, 8.712, 20.79], [3.719, 5.547, 16.744], [8.397, 5.092, 22.334], [1.487, 4.551, 19.834], [2.228, 6.467, 19.952], [2.512, 3.174, 15.925], [1.395, -0.154, 22.334], [6.469, 6.047, 16.91], [6.656, 8.941, 22.812], [3.753, 6.653, 18.551], [3.802, 1.146, 20.154], [2.912, 5.601, 14.22], [7.336, 8.509, 12.994], [1.203, -0.085, 19.285], [8.572, 2.371, 19.25], [2.831, 0.267, 16.507], [9.801, 9.205, 15.665], [9.548, 3.025, 15.325], [2.02, 5.061, 15.832], [0.767, 9.301, 14.59], [7.048, 9.759, 14.211], [2.34, 8.191, 18.075], [8.297, 1.085, 20.436], [3.602, 1.845, 16.454], [2.937, 4.618, 11.373], [10.52, 4.71, 15.51], [1.98, 2.494, 12.74], [10.198, 1.946, 16.629], [10.09, 2.498, 13.621], [1.162, 2.511, 19.091], [2.896, 3.378, 20.738], [5.834, 8.8, 17.544], [8.654, -0.275, 14.845], [9.264, 7.637, 15.859], [7.766, 2.771, 15.357], [3.279, 8.249, 14.366], [5.514, -0.189, 18.172], [5.322, 5.688, 15.856]]}, "run_times": ["melt and quench of 2 cells with the learned potential PET-MAD, 64 runs (172 atoms): 4,335 to 5,712 s each on 4 vCPUs (AMD EPYC).", "r²SCAN relaxation, 128 runs (172 atoms): 114 to 1,247 s each on 16 vCPUs (AMD EPYC, Intel Xeon).", "HSE06 single point, 4 runs (172 atoms): 740 to 2,369 s each on 16 vCPUs (AMD EPYC, Intel Xeon)."]}